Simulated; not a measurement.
{"material": "amorphous Al₀.₇B₀.₃O₁.₅ on GaN", "family": "amorphous insulators on GaN and silicon carbide", "design": {"channel": "GaN", "host": "Al", "guest": "B", "share": 0.3, "nitrogen": 0}, "what": "one periodic stack of amorphous Al₀.₇B₀.₃O₁.₅ and GaN(0001), with two interfaces", "formula": "Al38Ga120B16H18N120O90", "method": "Quenched from the melt with the learned potential PET-MAD, and partly relaxed in r²SCAN with the channel's inner planes held. The barriers use this stack's line-up, HSE06 edges for the channel, and dielectric-dependent PBE0 edges for the vibrating glass. The channel is two mirrored halves, whose backs are capped with hydrogen and face each other across a gap.", "check_against_measurements": {"summary": "Barriers for holes were compared with 18 photoemission values from three groups, mostly of simple oxides on GaN. A change of insulator within one group's values was 0.63 eV off, against 1.03 eV for predicting no change, but among the metal oxides alone it was hardly better than predicting no change. Barriers for electrons failed the same check (1.6 eV off, no better than no change), and oxynitrides, the interface's own dipole and the other properties are unchecked.", "properties": {"barrier for holes": {"bar": "missed, with an error in a change of 0.63 eV, where 0.5 was allowed and predicting no change gives 1.03", "least_change_taken_as_resolved": "0.65 eV"}}, "failed": {"barrier for electrons": "an error in a change of 1.63 eV, against a bar of 0.50 and 1.60 for predicting no change"}}, "known_limit": "Against 12 measured cases on GaN and SiC, ten of this method's conduction edges were within about 0.8 eV, as often high as low. MgO's was about 3 eV too low, and that of an oxide of Al and Ti 1.5 eV too high. So a change in the barrier for electrons between insulators was no better than predicting none.", "caveats": ["By our own rule, a cell is partly crystallised if its cations' strongest Bragg peak is over half a perfect crystal's. Glassy ones have 0.15 to 0.4 of it, and some lie between.", "The hybrid's gaps of these glasses can miss those of real films by about 2 eV either way. Silica's is 9.9 eV against a measured 8.9 (Afanas'ev and Stesmans, 2000), and MgO's barriers on GaN are 2.3 eV for holes and 0.1 for electrons, against a measured 1.2 and 2.8 (Supardan and colleagues, 2019)."], "against_photoemission": "This very pair wasn't compared. In the check's Al₂O₃ on GaN, the insulator's conduction edge over the channel's valence edge is 0.13 eV above the median of 3 series of measurements (whose values span 0.8 eV), and the barrier for holes is within 0.1 eV of the median of 2 series of measurements (whose values span 0.8 eV). This design may miss by another amount.", "quench_ps": 13.8, "partly_crystallised": false, "strongest_bragg_peak_of_the_cations": 0.139, "barriers_ev": {"electrons": 3.912, "holes": 1.095}, "r2scan_gap_at_one_k_point_ev": 1.358, "largest_force_left_ev_angstrom": 0.036, "structure_from_learned_potential": {"lattice_angstrom": [[9.567, 5.524, 0.0], [-9.567, 5.524, 0.0], [0.0, 0.0, 46.362]], "sites_fractional": [["Ga", 0.0036, 0.5032, 0.6081], ["Ga", 0.1607, 0.8327, 0.6037], ["Ga", 0.9985, 0.9949, 0.606], ["Ga", 0.163, 0.3351, 0.6007], ["Ga", 0.3303, 0.6737, 0.605], ["Ga", 0.3302, 0.163, 0.5976], ["Ga", 0.4862, 0.4915, 0.6052], ["Ga", 0.6642, 0.8244, 0.6058], ["Ga", 0.4971, 0.0042, 0.6053], ["Ga", 0.6674, 0.3381, 0.6064], ["Ga", 0.8335, 0.6633, 0.604], ["Ga", 0.8341, 0.1626, 0.6069], ["N", 0.164, 0.6675, 0.591], ["N", 0.3288, 0.9964, 0.5895], ["N", 0.1632, 0.1638, 0.5901], ["N", 0.3294, 0.5064, 0.5904], ["N", 0.5033, 0.8382, 0.5925], ["N", 0.497, 0.3305, 0.5908], ["N", 0.659, 0.6557, 0.592], ["N", 0.8297, 0.9916, 0.592], ["N", 0.6678, 0.1696, 0.5933], ["N", 0.8378, 0.4994, 0.5917], ["N", 0.9965, 0.8329, 0.5898], ["N", 0.995, 0.3344, 0.5913], ["Ga", 0.1656, 0.6657, 0.5492], ["Ga", 0.3326, 0.9978, 0.5477], ["Ga", 0.1645, 0.1653, 0.5478], ["Ga", 0.3336, 0.5019, 0.5486], ["Ga", 0.5009, 0.834, 0.5496], ["Ga", 0.5017, 0.3347, 0.5484], ["Ga", 0.6661, 0.6656, 0.5495], ["Ga", 0.8328, 0.9987, 0.5498], ["Ga", 0.6676, 0.1676, 0.5502], ["Ga", 0.8352, 0.5002, 0.5496], ["Ga", 0.9996, 0.8337, 0.5486], ["Ga", 0.9979, 0.3342, 0.5493], ["N", 0.0, 0.5, 0.5354], ["N", 0.1667, 0.8333, 0.5354], ["N", 0.0, 0.0, 0.5354], ["N", 0.1667, 0.3333, 0.5354], ["N", 0.3333, 0.6667, 0.5354], ["N", 0.3333, 0.1667, 0.5354], ["N", 0.5, 0.5, 0.5354], ["N", 0.6667, 0.8333, 0.5354], ["N", 0.5, 0.0, 0.5354], ["N", 0.6667, 0.3333, 0.5354], ["N", 0.8333, 0.6667, 0.5354], ["N", 0.8333, 0.1667, 0.5354], ["Ga", 0.0, 0.5, 0.4931], ["Ga", 0.1667, 0.8333, 0.4931], ["Ga", 0.0, 0.0, 0.4931], ["Ga", 0.1667, 0.3333, 0.4931], ["Ga", 0.3333, 0.6667, 0.4931], ["Ga", 0.3333, 0.1667, 0.4931], ["Ga", 0.5, 0.5, 0.4931], ["Ga", 0.6667, 0.8333, 0.4931], ["Ga", 0.5, 0.0, 0.4931], ["Ga", 0.6667, 0.3333, 0.4931], ["Ga", 0.8333, 0.6667, 0.4931], ["Ga", 0.8333, 0.1667, 0.4931], ["N", 0.1667, 0.6667, 0.4793], ["N", 0.3333, 1.0, 0.4793], ["N", 0.1667, 0.1667, 0.4793], ["N", 0.3333, 0.5, 0.4793], ["N", 0.5, 0.8333, 0.4793], ["N", 0.5, 0.3333, 0.4793], ["N", 0.6667, 0.6667, 0.4793], ["N", 0.8333, 1.0, 0.4793], ["N", 0.6667, 0.1667, 0.4793], ["N", 0.8333, 0.5, 0.4793], ["N", 0.0, 0.8333, 0.4793], ["N", 1.0, 0.3333, 0.4793], ["Ga", 0.1667, 0.6667, 0.4371], ["Ga", 0.3333, 1.0, 0.4371], ["Ga", 0.1667, 0.1667, 0.4371], ["Ga", 0.3333, 0.5, 0.4371], ["Ga", 0.5, 0.8333, 0.4371], ["Ga", 0.5, 0.3333, 0.4371], ["Ga", 0.6667, 0.6667, 0.4371], ["Ga", 0.8333, 1.0, 0.4371], ["Ga", 0.6667, 0.1667, 0.4371], ["Ga", 0.8333, 0.5, 0.4371], ["Ga", 0.0, 0.8333, 0.4371], ["Ga", 1.0, 0.3333, 0.4371], ["N", 0.0, 0.5, 0.4233], ["N", 0.1667, 0.8333, 0.4233], ["N", 0.0, 0.0, 0.4233], ["N", 0.1667, 0.3333, 0.4233], ["N", 0.3333, 0.6667, 0.4233], ["N", 0.3333, 0.1667, 0.4233], ["N", 0.5, 0.5, 0.4233], ["N", 0.6667, 0.8333, 0.4233], ["N", 0.5, 0.0, 0.4233], ["N", 0.6667, 0.3333, 0.4233], ["N", 0.8333, 0.6667, 0.4233], ["N", 0.8333, 0.1667, 0.4233], ["Ga", 0.0, 0.5, 0.3811], ["Ga", 0.1667, 0.8333, 0.3811], ["Ga", 0.0, 0.0, 0.3811], ["Ga", 0.1667, 0.3333, 0.3811], ["Ga", 0.3333, 0.6667, 0.3811], ["Ga", 0.3333, 0.1667, 0.3811], ["Ga", 0.5, 0.5, 0.3811], ["Ga", 0.6667, 0.8333, 0.3811], ["Ga", 0.5, 0.0, 0.3811], ["Ga", 0.6667, 0.3333, 0.3811], ["Ga", 0.8333, 0.6667, 0.3811], ["Ga", 0.8333, 0.1667, 0.3811], ["N", 0.1667, 0.6667, 0.3673], ["N", 0.3333, 1.0, 0.3673], ["N", 0.1667, 0.1667, 0.3673], ["N", 0.3333, 0.5, 0.3673], ["N", 0.5, 0.8333, 0.3673], ["N", 0.5, 0.3333, 0.3673], ["N", 0.6667, 0.6667, 0.3673], ["N", 0.8333, 1.0, 0.3673], ["N", 0.6667, 0.1667, 0.3673], ["N", 0.8333, 0.5, 0.3673], ["N", 0.0, 0.8333, 0.3673], ["N", 1.0, 0.3333, 0.3673], ["H", 0.3333, 1.0, 0.3453], ["H", 0.1667, 0.1667, 0.3453], ["H", 0.3333, 0.5, 0.3453], ["H", 0.5, 0.8333, 0.3453], ["H", 0.6667, 0.6667, 0.3453], ["H", 0.6667, 0.1667, 0.3453], ["H", 0.8333, 0.5, 0.3453], ["H", 0.0, 0.8333, 0.3453], ["H", 1.0, 0.3333, 0.3453], ["Ga", 0.0086, 0.5074, 0.9995], ["Ga", 0.1699, 0.8329, 0.0017], ["Ga", 0.0052, 0.0041, 0.0018], ["Ga", 0.1653, 0.3343, 0.0005], ["Ga", 0.3359, 0.6691, 0.0023], ["Ga", 0.3387, 0.1714, 0.9975], ["Ga", 0.5098, 0.5052, 0.0017], ["Ga", 0.6672, 0.8352, 0.0013], ["Ga", 0.5056, 0.9985, 0.0013], ["Ga", 0.6694, 0.337, 0.0019], ["Ga", 0.8339, 0.6728, 0.0005], ["Ga", 0.8326, 0.173, 0.9978], ["N", 0.1694, 0.6687, 0.0158], ["N", 0.3381, 0.0047, 0.012], ["N", 0.1738, 0.1715, 0.0137], ["N", 0.3367, 0.4988, 0.0127], ["N", 0.5026, 0.8336, 0.0162], ["N", 0.4997, 0.3337, 0.0142], ["N", 0.6705, 0.6715, 0.0158], ["N", 0.8366, 0.007, 0.012], ["N", 0.6696, 0.1707, 0.0142], ["N", 0.8389, 0.5062, 0.0126], ["N", 0.0032, 0.8363, 0.0148], ["N", 0.9992, 0.335, 0.0136], ["Ga", 0.1666, 0.6665, 0.0569], ["Ga", 0.3342, 0.0012, 0.0555], ["Ga", 0.1686, 0.1677, 0.056], ["Ga", 0.3338, 0.4997, 0.0559], ["Ga", 0.5004, 0.8333, 0.0571], ["Ga", 0.4992, 0.3327, 0.0562], ["Ga", 0.6675, 0.6675, 0.057], ["Ga", 0.8335, 0.0014, 0.0555], ["Ga", 0.6677, 0.1671, 0.0561], ["Ga", 0.8349, 0.5014, 0.0556], ["Ga", 0.0002, 0.8333, 0.0565], ["Ga", 0.9993, 0.3332, 0.0557], ["N", 0.0, 0.5, 0.0698], ["N", 0.1667, 0.8333, 0.0698], ["N", 0.0, 0.0, 0.0698], ["N", 0.1667, 0.3333, 0.0698], ["N", 0.3333, 0.6667, 0.0698], ["N", 0.3333, 0.1667, 0.0698], ["N", 0.5, 0.5, 0.0698], ["N", 0.6667, 0.8333, 0.0698], ["N", 0.5, 0.0, 0.0698], ["N", 0.6667, 0.3333, 0.0698], ["N", 0.8333, 0.6667, 0.0698], ["N", 0.8333, 0.1667, 0.0698], ["Ga", 0.0, 0.5, 0.112], ["Ga", 0.1667, 0.8333, 0.112], ["Ga", 0.0, 0.0, 0.112], ["Ga", 0.1667, 0.3333, 0.112], ["Ga", 0.3333, 0.6667, 0.112], ["Ga", 0.3333, 0.1667, 0.112], ["Ga", 0.5, 0.5, 0.112], ["Ga", 0.6667, 0.8333, 0.112], ["Ga", 0.5, 0.0, 0.112], ["Ga", 0.6667, 0.3333, 0.112], ["Ga", 0.8333, 0.6667, 0.112], ["Ga", 0.8333, 0.1667, 0.112], ["N", 0.1667, 0.6667, 0.1258], ["N", 0.3333, 1.0, 0.1258], ["N", 0.1667, 0.1667, 0.1258], ["N", 0.3333, 0.5, 0.1258], ["N", 0.5, 0.8333, 0.1258], ["N", 0.5, 0.3333, 0.1258], ["N", 0.6667, 0.6667, 0.1258], ["N", 0.8333, 1.0, 0.1258], ["N", 0.6667, 0.1667, 0.1258], ["N", 0.8333, 0.5, 0.1258], ["N", 0.0, 0.8333, 0.1258], ["N", 1.0, 0.3333, 0.1258], ["Ga", 0.1667, 0.6667, 0.1681], ["Ga", 0.3333, 1.0, 0.1681], ["Ga", 0.1667, 0.1667, 0.1681], ["Ga", 0.3333, 0.5, 0.1681], ["Ga", 0.5, 0.8333, 0.1681], ["Ga", 0.5, 0.3333, 0.1681], ["Ga", 0.6667, 0.6667, 0.1681], ["Ga", 0.8333, 1.0, 0.1681], ["Ga", 0.6667, 0.1667, 0.1681], ["Ga", 0.8333, 0.5, 0.1681], ["Ga", 0.0, 0.8333, 0.1681], ["Ga", 1.0, 0.3333, 0.1681], ["N", 0.0, 0.5, 0.1819], ["N", 0.1667, 0.8333, 0.1819], ["N", 0.0, 0.0, 0.1819], ["N", 0.1667, 0.3333, 0.1819], ["N", 0.3333, 0.6667, 0.1819], ["N", 0.3333, 0.1667, 0.1819], ["N", 0.5, 0.5, 0.1819], ["N", 0.6667, 0.8333, 0.1819], ["N", 0.5, 0.0, 0.1819], ["N", 0.6667, 0.3333, 0.1819], ["N", 0.8333, 0.6667, 0.1819], ["N", 0.8333, 0.1667, 0.1819], ["Ga", 0.0, 0.5, 0.2241], ["Ga", 0.1667, 0.8333, 0.2241], ["Ga", 0.0, 0.0, 0.2241], ["Ga", 0.1667, 0.3333, 0.2241], ["Ga", 0.3333, 0.6667, 0.2241], ["Ga", 0.3333, 0.1667, 0.2241], ["Ga", 0.5, 0.5, 0.2241], ["Ga", 0.6667, 0.8333, 0.2241], ["Ga", 0.5, 0.0, 0.2241], ["Ga", 0.6667, 0.3333, 0.2241], ["Ga", 0.8333, 0.6667, 0.2241], ["Ga", 0.8333, 0.1667, 0.2241], ["N", 0.1667, 0.6667, 0.2379], ["N", 0.3333, 1.0, 0.2379], ["N", 0.1667, 0.1667, 0.2379], ["N", 0.3333, 0.5, 0.2379], ["N", 0.5, 0.8333, 0.2379], ["N", 0.5, 0.3333, 0.2379], ["N", 0.6667, 0.6667, 0.2379], ["N", 0.8333, 1.0, 0.2379], ["N", 0.6667, 0.1667, 0.2379], ["N", 0.8333, 0.5, 0.2379], ["N", 0.0, 0.8333, 0.2379], ["N", 1.0, 0.3333, 0.2379], ["H", 0.3333, 1.0, 0.2599], ["H", 0.1667, 0.1667, 0.2599], ["H", 0.3333, 0.5, 0.2599], ["H", 0.5, 0.8333, 0.2599], ["H", 0.6667, 0.6667, 0.2599], ["H", 0.6667, 0.1667, 0.2599], ["H", 0.8333, 0.5, 0.2599], ["H", 0.0, 0.8333, 0.2599], ["H", 1.0, 0.3333, 0.2599], ["O", 0.0304, 0.3675, 0.9074], ["O", 0.8314, 0.2129, 0.9561], ["Al", 0.8599, 0.7559, 0.8199], ["O", 0.8479, 0.8159, 0.688], ["O", 0.8331, 0.6345, 0.7335], ["O", 0.4651, 0.8981, 0.7946], ["Al", 0.7918, 0.7202, 0.7612], ["O", 0.2636, 0.9259, 0.8792], ["O", 0.9703, 0.7977, 0.7875], ["Al", 0.6729, 0.6854, 0.9414], ["O", 0.4438, 0.5581, 0.8111], ["O", 0.3382, 0.7254, 0.644], ["Al", 0.0014, 0.8349, 0.6643], ["O", 0.8454, 0.9018, 0.7512], ["O", 0.3312, 0.1918, 0.9551], ["O", 0.108, 0.0987, 0.7854], ["O", 0.1634, 0.3087, 0.6397], ["Al", 0.4475, 0.2221, 0.9225], ["O", 0.3637, 0.823, 0.923], ["O", 0.6111, 0.6156, 0.7446], ["O", 0.5041, 0.2736, 0.6752], ["Al", 0.4149, 0.9505, 0.8974], ["O", 0.1406, 0.8024, 0.9623], ["O", 0.5534, 0.9502, 0.6755], ["B", 0.5841, 0.8916, 0.7969], ["Al", 0.8196, 0.0081, 0.8447], ["O", 0.1141, 0.2511, 0.7332], ["Al", 0.5912, 0.5449, 0.818], ["O", 0.3222, 0.8931, 0.6837], ["Al", 0.9773, 0.6199, 0.7232], ["O", 0.0596, 0.5002, 0.8164], ["O", 0.6556, 0.9706, 0.9162], ["O", 0.0742, 0.6089, 0.7512], ["B", 0.6054, 0.4192, 0.9495], ["O", 0.5221, 0.9319, 0.8724], ["Al", 0.7193, 0.689, 0.6654], ["Al", 0.0069, 0.3486, 0.944], ["O", 0.4188, 0.4451, 0.6424], ["Al", 0.1839, 0.723, 0.6663], ["B", 0.4133, 0.5874, 0.9], ["O", 0.5464, 0.1656, 0.7783], ["O", 0.7283, 0.6442, 0.7946], ["Al", 0.0837, 0.0851, 0.8252], ["O", 0.0276, 0.0051, 0.6462], ["O", 0.9746, 0.1663, 0.8334], ["O", 0.059, 0.7444, 0.6931], ["O", 0.7526, 0.0978, 0.8688], ["O", 0.2711, 0.5295, 0.9041], ["Al", 0.5631, 0.2381, 0.8136], ["Al", 0.6474, 0.4989, 0.723], ["Al", 0.2986, 0.9545, 0.7193], ["B", 0.3133, 0.6028, 0.7077], ["O", 0.7607, 0.0809, 0.7636], ["O", 0.3031, 0.5471, 0.7336], ["O", 0.4464, 0.0301, 0.6416], ["O", 0.4734, 0.5761, 0.8761], ["O", 0.0436, 0.3035, 0.6875], ["Al", 0.4899, 0.7691, 0.6646], ["Al", 0.7345, 0.2079, 0.7804], ["O", 0.055, 0.5103, 0.961], ["O", 0.6611, 0.9495, 0.822], ["O", 0.8531, 0.7097, 0.6423], ["B", 0.9013, 0.7671, 0.8961], ["O", 0.265, 0.0819, 0.7107], ["O", 0.0942, 0.6607, 0.9111], ["B", 0.7294, 0.944, 0.756], ["Al", 0.0118, 0.8393, 0.9493], ["O", 0.5229, 0.1159, 0.9178], ["O", 0.1425, 0.1769, 0.9087], ["O", 0.5871, 0.5218, 0.9637], ["O", 0.1341, 0.8218, 0.6427], ["Al", 0.134, 0.9469, 0.7838], ["O", 0.5687, 0.3997, 0.9217], ["O", 0.6805, 0.4179, 0.6415], ["O", 0.7108, 0.6543, 0.8448], ["O", 0.0468, 0.5345, 0.6479], ["O", 0.1765, 0.1195, 0.8597], ["O", 0.7093, 0.2106, 0.8193], ["B", 0.7704, 0.3319, 0.7117], ["Al", 0.4336, 0.9918, 0.7686], ["Al", 0.0337, 0.4508, 0.6812], ["B", 0.6034, 0.3968, 0.6657], ["O", 0.7587, 0.7019, 0.9057], ["O", 0.4539, 0.3843, 0.7253], ["Al", 0.0128, 0.4746, 0.7762], ["O", 0.0511, 0.3338, 0.7834], ["B", 0.0492, 0.2194, 0.7089], ["O", 0.6447, 0.3335, 0.9626], ["B", 0.2922, 0.354, 0.654], ["O", 0.0481, 0.0064, 0.9627], ["O", 0.1973, 0.9936, 0.8195], ["O", 0.2669, 0.2891, 0.6793], ["O", 0.4391, 0.6635, 0.6939], ["O", 0.1959, 0.599, 0.6935], ["Al", 0.1607, 0.1683, 0.9452], ["O", 0.143, 0.6886, 0.8498], ["O", 0.9437, 0.738, 0.871], ["O", 0.6919, 0.9291, 0.7225], ["O", 0.1188, 0.4611, 0.8607], ["O", 0.3375, 0.6916, 0.964], ["Al", 0.374, 0.25, 0.7002], ["O", 0.3504, 0.1874, 0.8915], ["Al", 0.296, 0.0499, 0.8514], ["O", 0.8684, 0.1493, 0.6439], ["O", 0.5373, 0.3722, 0.8191], ["O", 0.4706, 0.108, 0.8411], ["Al", 0.6515, 0.6967, 0.8751], ["O", 0.643, 0.8026, 0.9625], ["B", 0.3369, 0.4326, 0.8041], ["O", 0.231, 0.3419, 0.8216], ["Al", 0.0134, 0.1566, 0.6599], ["O", 0.1202, 0.291, 0.961], ["Al", 0.198, 0.6923, 0.9413], ["O", 0.6263, 0.7617, 0.6464], ["O", 0.8409, 0.7191, 0.9613], ["Al", 0.142, 0.2562, 0.7693], ["O", 0.2557, 0.9385, 0.7594], ["O", 0.5061, 0.6667, 0.9226], ["Al", 0.4276, 0.5043, 0.7454], ["Al", 0.8474, 0.9288, 0.7136], ["O", 0.0037, 0.8622, 0.9133], ["O", 0.7139, 0.8772, 0.8738], ["Al", 0.6101, 0.0625, 0.8431], ["O", 0.324, 0.3903, 0.7749], ["Al", 0.6227, 0.032, 0.7109], ["O", 0.4692, 0.9856, 0.7312], ["B", 0.1399, 0.4552, 0.8912], ["O", 0.8358, 0.3792, 0.7723], ["O", 0.9153, 0.9259, 0.8319], ["B", 0.6623, 0.9679, 0.8849], ["B", 0.4393, 0.9661, 0.6662], ["Al", 0.1089, 0.7548, 0.8807], ["O", 0.9041, 0.4506, 0.7035], ["B", 0.1099, 0.5622, 0.8428], ["Al", 0.0703, 0.3411, 0.8229], ["O", 0.7496, 0.2031, 0.7058], ["O", 0.555, 0.9856, 0.9645], ["O", 0.6458, 0.5246, 0.6825], ["O", 0.6309, 0.8415, 0.7751], ["B", 0.2183, 0.1659, 0.8874], ["Al", 0.4991, 0.8127, 0.9431], ["O", 0.6751, 0.3563, 0.7231], ["O", 0.977, 0.0832, 0.6977], ["Al", 0.6607, 0.1053, 0.9378]]}, "structure_after_r2scan": {"lattice_angstrom": [[9.567, 5.524, 0.0], [-9.567, 5.524, 0.0], [0.0, 0.0, 46.362]], "sites_fractional": [["Ga", 0.0039, 0.502, 0.6084], ["Ga", 0.1609, 0.8314, 0.6042], ["Ga", 0.9987, 0.9944, 0.6067], ["Ga", 0.1631, 0.3359, 0.6005], ["Ga", 0.3306, 0.6727, 0.6054], ["Ga", 0.3306, 0.1626, 0.5986], ["Ga", 0.4868, 0.4905, 0.6055], ["Ga", 0.6641, 0.8232, 0.6061], ["Ga", 0.4978, 0.0036, 0.6057], ["Ga", 0.6676, 0.3377, 0.6063], ["Ga", 0.8339, 0.6631, 0.6042], ["Ga", 0.8364, 0.1622, 0.6075], ["N", 0.1645, 0.6667, 0.5911], ["N", 0.3292, 0.996, 0.5899], ["N", 0.1636, 0.164, 0.5904], ["N", 0.3309, 0.5065, 0.5903], ["N", 0.5036, 0.8375, 0.5926], ["N", 0.4972, 0.33, 0.5907], ["N", 0.6593, 0.6553, 0.592], ["N", 0.8299, 0.9905, 0.5922], ["N", 0.6691, 0.169, 0.5936], ["N", 0.8385, 0.4995, 0.5917], ["N", 0.9974, 0.833, 0.59], ["N", 0.9949, 0.3342, 0.5911], ["Ga", 0.1656, 0.6656, 0.5495], ["Ga", 0.3326, 0.9979, 0.5481], ["Ga", 0.1647, 0.1652, 0.5482], ["Ga", 0.3339, 0.5022, 0.5488], ["Ga", 0.501, 0.834, 0.5499], ["Ga", 0.5014, 0.3344, 0.5486], ["Ga", 0.666, 0.6655, 0.5497], ["Ga", 0.8328, 0.9985, 0.5501], ["Ga", 0.6679, 0.1675, 0.5505], ["Ga", 0.8354, 0.5003, 0.5499], ["Ga", 0.9998, 0.8338, 0.5489], ["Ga", 0.9976, 0.3342, 0.5494], ["N", 0.0, 0.5, 0.5354], ["N", 0.1667, 0.8333, 0.5354], ["N", 0.0, 0.0, 0.5354], ["N", 0.1667, 0.3333, 0.5354], ["N", 0.3333, 0.6667, 0.5354], ["N", 0.3333, 0.1667, 0.5354], ["N", 0.5, 0.5, 0.5354], ["N", 0.6667, 0.8333, 0.5354], ["N", 0.5, 0.0, 0.5354], ["N", 0.6667, 0.3333, 0.5354], ["N", 0.8333, 0.6667, 0.5354], ["N", 0.8333, 0.1667, 0.5354], ["Ga", 0.0, 0.5, 0.4931], ["Ga", 0.1667, 0.8333, 0.4931], ["Ga", 0.0, 0.0, 0.4931], ["Ga", 0.1667, 0.3333, 0.4931], ["Ga", 0.3333, 0.6667, 0.4931], ["Ga", 0.3333, 0.1667, 0.4931], ["Ga", 0.5, 0.5, 0.4931], ["Ga", 0.6667, 0.8333, 0.4931], ["Ga", 0.5, 0.0, 0.4931], ["Ga", 0.6667, 0.3333, 0.4931], ["Ga", 0.8333, 0.6667, 0.4931], ["Ga", 0.8333, 0.1667, 0.4931], ["N", 0.1667, 0.6667, 0.4793], ["N", 0.3333, 1.0, 0.4793], ["N", 0.1667, 0.1667, 0.4793], ["N", 0.3333, 0.5, 0.4793], ["N", 0.5, 0.8333, 0.4793], ["N", 0.5, 0.3333, 0.4793], ["N", 0.6667, 0.6667, 0.4793], ["N", 0.8333, 1.0, 0.4793], ["N", 0.6667, 0.1667, 0.4793], ["N", 0.8333, 0.5, 0.4793], ["N", 0.0, 0.8333, 0.4793], ["N", 1.0, 0.3333, 0.4793], ["Ga", 0.1667, 0.6667, 0.4371], ["Ga", 0.3333, 1.0, 0.4371], ["Ga", 0.1667, 0.1667, 0.4371], ["Ga", 0.3333, 0.5, 0.4371], ["Ga", 0.5, 0.8333, 0.4371], ["Ga", 0.5, 0.3333, 0.4371], ["Ga", 0.6667, 0.6667, 0.4371], ["Ga", 0.8333, 1.0, 0.4371], ["Ga", 0.6667, 0.1667, 0.4371], ["Ga", 0.8333, 0.5, 0.4371], ["Ga", 0.0, 0.8333, 0.4371], ["Ga", 1.0, 0.3333, 0.4371], ["N", 0.0, 0.5, 0.4233], ["N", 0.1667, 0.8333, 0.4233], ["N", 0.0, 0.0, 0.4233], ["N", 0.1667, 0.3333, 0.4233], ["N", 0.3333, 0.6667, 0.4233], ["N", 0.3333, 0.1667, 0.4233], ["N", 0.5, 0.5, 0.4233], ["N", 0.6667, 0.8333, 0.4233], ["N", 0.5, 0.0, 0.4233], ["N", 0.6667, 0.3333, 0.4233], ["N", 0.8333, 0.6667, 0.4233], ["N", 0.8333, 0.1667, 0.4233], ["Ga", 0.0, 0.5, 0.3811], ["Ga", 0.1667, 0.8333, 0.3811], ["Ga", 0.0, 0.0, 0.3811], ["Ga", 0.1667, 0.3333, 0.3811], ["Ga", 0.3333, 0.6667, 0.3811], ["Ga", 0.3333, 0.1667, 0.3811], ["Ga", 0.5, 0.5, 0.3811], ["Ga", 0.6667, 0.8333, 0.3811], ["Ga", 0.5, 0.0, 0.3811], ["Ga", 0.6667, 0.3333, 0.3811], ["Ga", 0.8333, 0.6667, 0.3811], ["Ga", 0.8333, 0.1667, 0.3811], ["N", 0.1667, 0.6667, 0.3673], ["N", 0.3333, 1.0, 0.3673], ["N", 0.1667, 0.1667, 0.3673], ["N", 0.3333, 0.5, 0.3673], ["N", 0.5, 0.8333, 0.3673], ["N", 0.5, 0.3333, 0.3673], ["N", 0.6667, 0.6667, 0.3673], ["N", 0.8333, 1.0, 0.3673], ["N", 0.6667, 0.1667, 0.3673], ["N", 0.8333, 0.5, 0.3673], ["N", 0.0, 0.8333, 0.3673], ["N", 1.0, 0.3333, 0.3673], ["H", 0.3333, 1.0, 0.3453], ["H", 0.1667, 0.1667, 0.3453], ["H", 0.3333, 0.5, 0.3453], ["H", 0.5, 0.8333, 0.3453], ["H", 0.6667, 0.6667, 0.3453], ["H", 0.6667, 0.1667, 0.3453], ["H", 0.8333, 0.5, 0.3453], ["H", 0.0, 0.8333, 0.3453], ["H", 1.0, 0.3333, 0.3453], ["Ga", 0.0077, 0.5056, 0.9993], ["Ga", 0.1683, 0.8313, 0.0011], ["Ga", 0.004, 0.0022, 0.0014], ["Ga", 0.1639, 0.3323, 0.0003], ["Ga", 0.3348, 0.668, 0.002], ["Ga", 0.3373, 0.17, 0.9973], ["Ga", 0.5085, 0.5036, 0.0014], ["Ga", 0.6656, 0.8331, 0.0008], ["Ga", 0.5046, 0.9971, 0.0011], ["Ga", 0.6681, 0.3356, 0.0015], ["Ga", 0.8327, 0.6713, 0.0002], ["Ga", 0.8312, 0.1714, 0.9977], ["N", 0.1684, 0.6677, 0.0156], ["N", 0.3369, 0.0033, 0.0119], ["N", 0.1724, 0.1696, 0.0136], ["N", 0.3355, 0.4975, 0.0126], ["N", 0.5018, 0.8323, 0.0161], ["N", 0.4986, 0.3324, 0.0142], ["N", 0.6695, 0.6698, 0.0156], ["N", 0.8355, 0.0052, 0.0119], ["N", 0.6687, 0.1696, 0.0141], ["N", 0.8379, 0.5048, 0.0125], ["N", 0.0021, 0.835, 0.0147], ["N", 0.9982, 0.3335, 0.0136], ["Ga", 0.1665, 0.6665, 0.0567], ["Ga", 0.334, 0.0011, 0.0552], ["Ga", 0.1684, 0.1675, 0.0557], ["Ga", 0.3336, 0.4995, 0.0556], ["Ga", 0.5003, 0.8331, 0.0569], ["Ga", 0.4989, 0.3325, 0.0561], ["Ga", 0.6674, 0.6674, 0.0568], ["Ga", 0.8334, 0.0012, 0.0552], ["Ga", 0.6675, 0.167, 0.056], ["Ga", 0.8348, 0.5014, 0.0554], ["Ga", 1.0, 0.8331, 0.0563], ["Ga", 0.9991, 0.3331, 0.0556], ["N", 0.0, 0.5, 0.0698], ["N", 0.1667, 0.8333, 0.0698], ["N", 0.0, 0.0, 0.0698], ["N", 0.1667, 0.3333, 0.0698], ["N", 0.3333, 0.6667, 0.0698], ["N", 0.3333, 0.1667, 0.0698], ["N", 0.5, 0.5, 0.0698], ["N", 0.6667, 0.8333, 0.0698], ["N", 0.5, 0.0, 0.0698], ["N", 0.6667, 0.3333, 0.0698], ["N", 0.8333, 0.6667, 0.0698], ["N", 0.8333, 0.1667, 0.0698], ["Ga", 0.0, 0.5, 0.112], ["Ga", 0.1667, 0.8333, 0.112], ["Ga", 0.0, 0.0, 0.112], ["Ga", 0.1667, 0.3333, 0.112], ["Ga", 0.3333, 0.6667, 0.112], ["Ga", 0.3333, 0.1667, 0.112], ["Ga", 0.5, 0.5, 0.112], ["Ga", 0.6667, 0.8333, 0.112], ["Ga", 0.5, 0.0, 0.112], ["Ga", 0.6667, 0.3333, 0.112], ["Ga", 0.8333, 0.6667, 0.112], ["Ga", 0.8333, 0.1667, 0.112], ["N", 0.1667, 0.6667, 0.1258], ["N", 0.3333, 1.0, 0.1258], ["N", 0.1667, 0.1667, 0.1258], ["N", 0.3333, 0.5, 0.1258], ["N", 0.5, 0.8333, 0.1258], ["N", 0.5, 0.3333, 0.1258], ["N", 0.6667, 0.6667, 0.1258], ["N", 0.8333, 1.0, 0.1258], ["N", 0.6667, 0.1667, 0.1258], ["N", 0.8333, 0.5, 0.1258], ["N", 0.0, 0.8333, 0.1258], ["N", 1.0, 0.3333, 0.1258], ["Ga", 0.1667, 0.6667, 0.1681], ["Ga", 0.3333, 1.0, 0.1681], ["Ga", 0.1667, 0.1667, 0.1681], ["Ga", 0.3333, 0.5, 0.1681], ["Ga", 0.5, 0.8333, 0.1681], ["Ga", 0.5, 0.3333, 0.1681], ["Ga", 0.6667, 0.6667, 0.1681], ["Ga", 0.8333, 1.0, 0.1681], ["Ga", 0.6667, 0.1667, 0.1681], ["Ga", 0.8333, 0.5, 0.1681], ["Ga", 0.0, 0.8333, 0.1681], ["Ga", 1.0, 0.3333, 0.1681], ["N", 0.0, 0.5, 0.1819], ["N", 0.1667, 0.8333, 0.1819], ["N", 0.0, 0.0, 0.1819], ["N", 0.1667, 0.3333, 0.1819], ["N", 0.3333, 0.6667, 0.1819], ["N", 0.3333, 0.1667, 0.1819], ["N", 0.5, 0.5, 0.1819], ["N", 0.6667, 0.8333, 0.1819], ["N", 0.5, 0.0, 0.1819], ["N", 0.6667, 0.3333, 0.1819], ["N", 0.8333, 0.6667, 0.1819], ["N", 0.8333, 0.1667, 0.1819], ["Ga", 0.0, 0.5, 0.2241], ["Ga", 0.1667, 0.8333, 0.2241], ["Ga", 0.0, 0.0, 0.2241], ["Ga", 0.1667, 0.3333, 0.2241], ["Ga", 0.3333, 0.6667, 0.2241], ["Ga", 0.3333, 0.1667, 0.2241], ["Ga", 0.5, 0.5, 0.2241], ["Ga", 0.6667, 0.8333, 0.2241], ["Ga", 0.5, 0.0, 0.2241], ["Ga", 0.6667, 0.3333, 0.2241], ["Ga", 0.8333, 0.6667, 0.2241], ["Ga", 0.8333, 0.1667, 0.2241], ["N", 0.1667, 0.6667, 0.2379], ["N", 0.3333, 1.0, 0.2379], ["N", 0.1667, 0.1667, 0.2379], ["N", 0.3333, 0.5, 0.2379], ["N", 0.5, 0.8333, 0.2379], ["N", 0.5, 0.3333, 0.2379], ["N", 0.6667, 0.6667, 0.2379], ["N", 0.8333, 1.0, 0.2379], ["N", 0.6667, 0.1667, 0.2379], ["N", 0.8333, 0.5, 0.2379], ["N", 0.0, 0.8333, 0.2379], ["N", 1.0, 0.3333, 0.2379], ["H", 0.3333, 1.0, 0.2599], ["H", 0.1667, 0.1667, 0.2599], ["H", 0.3333, 0.5, 0.2599], ["H", 0.5, 0.8333, 0.2599], ["H", 0.6667, 0.6667, 0.2599], ["H", 0.6667, 0.1667, 0.2599], ["H", 0.8333, 0.5, 0.2599], ["H", 0.0, 0.8333, 0.2599], ["H", 1.0, 0.3333, 0.2599], ["O", 0.0232, 0.3597, 0.9075], ["O", 0.8279, 0.2094, 0.9562], ["Al", 0.8533, 0.7445, 0.8202], ["O", 0.8481, 0.8133, 0.6881], ["O", 0.8299, 0.6285, 0.7333], ["O", 0.4578, 0.8829, 0.7938], ["Al", 0.7891, 0.7101, 0.762], ["O", 0.2563, 0.9174, 0.8794], ["O", 0.9641, 0.7913, 0.7877], ["Al", 0.6684, 0.6809, 0.9409], ["O", 0.4451, 0.5537, 0.8103], ["O", 0.3377, 0.7226, 0.6442], ["Al", 0.0014, 0.832, 0.6649], ["O", 0.8416, 0.8929, 0.7517], ["O", 0.3284, 0.1888, 0.955], ["O", 0.1044, 0.0908, 0.7862], ["O", 0.1627, 0.3189, 0.6395], ["Al", 0.4446, 0.2173, 0.9222], ["O", 0.3594, 0.819, 0.9228], ["O", 0.6066, 0.6055, 0.7455], ["O", 0.5016, 0.2705, 0.6746], ["Al", 0.4094, 0.9457, 0.8973], ["O", 0.1372, 0.7991, 0.9619], ["O", 0.5519, 0.9442, 0.6762], ["B", 0.5779, 0.8794, 0.7973], ["Al", 0.8132, 0.9986, 0.8448], ["O", 0.1159, 0.2425, 0.7338], ["Al", 0.5868, 0.5328, 0.818], ["O", 0.3207, 0.8888, 0.6839], ["Al", 0.9741, 0.6131, 0.7238], ["O", 0.0501, 0.4881, 0.8169], ["O", 0.6513, 0.9644, 0.9166], ["O", 0.0691, 0.5999, 0.7519], ["B", 0.6001, 0.4152, 0.9492], ["O", 0.5167, 0.9248, 0.8728], ["Al", 0.7197, 0.6867, 0.6656], ["Al", 0.0035, 0.3447, 0.9441], ["O", 0.4172, 0.4379, 0.6425], ["Al", 0.1822, 0.7191, 0.6669], ["B", 0.4058, 0.5816, 0.9001], ["O", 0.54, 0.1546, 0.7789], ["O", 0.7274, 0.6242, 0.7949], ["Al", 0.0746, 0.0713, 0.8257], ["O", 0.0312, 0.0041, 0.6466], ["O", 0.9698, 0.1565, 0.8335], ["O", 0.0563, 0.7387, 0.6933], ["O", 0.748, 0.0896, 0.8691], ["O", 0.2638, 0.5236, 0.9049], ["Al", 0.556, 0.2275, 0.8141], ["Al", 0.643, 0.4934, 0.7228], ["Al", 0.2959, 0.948, 0.7198], ["B", 0.3105, 0.5968, 0.7079], ["O", 0.7533, 0.0693, 0.7641], ["O", 0.3007, 0.5433, 0.7341], ["O", 0.4477, 0.0259, 0.6421], ["O", 0.4634, 0.568, 0.876], ["O", 0.0479, 0.3027, 0.6889], ["Al", 0.4882, 0.7639, 0.6652], ["Al", 0.7289, 0.1972, 0.7808], ["O", 0.0533, 0.5069, 0.9609], ["O", 0.6541, 0.9409, 0.8225], ["O", 0.8534, 0.7097, 0.6422], ["B", 0.8938, 0.7581, 0.8957], ["O", 0.2634, 0.0752, 0.7107], ["O", 0.0882, 0.6545, 0.9112], ["B", 0.7255, 0.9324, 0.757], ["Al", 0.0074, 0.8344, 0.9485], ["O", 0.5202, 0.1114, 0.9176], ["O", 0.1396, 0.1737, 0.9085], ["O", 0.581, 0.5178, 0.9632], ["O", 0.1323, 0.8167, 0.6429], ["Al", 0.1291, 0.9385, 0.7841], ["O", 0.5638, 0.395, 0.9214], ["O", 0.6784, 0.4171, 0.6411], ["O", 0.7026, 0.6461, 0.8448], ["O", 0.0446, 0.5297, 0.6481], ["O", 0.1714, 0.1123, 0.8596], ["O", 0.7035, 0.2023, 0.8196], ["B", 0.7663, 0.3256, 0.7123], ["Al", 0.4274, 0.9811, 0.769], ["Al", 0.0313, 0.4458, 0.6816], ["B", 0.6016, 0.3944, 0.6656], ["O", 0.7511, 0.6922, 0.9053], ["O", 0.4461, 0.3815, 0.723], ["Al", 0.0063, 0.4638, 0.7765], ["O", 0.0468, 0.3246, 0.7834], ["B", 0.045, 0.2133, 0.7101], ["O", 0.6415, 0.3313, 0.9624], ["B", 0.288, 0.3469, 0.653], ["O", 0.0457, 0.0023, 0.9623], ["O", 0.1898, 0.9811, 0.82], ["O", 0.2529, 0.2615, 0.6758], ["O", 0.4345, 0.6531, 0.6934], ["O", 0.1937, 0.5948, 0.6937], ["Al", 0.1575, 0.1645, 0.9449], ["O", 0.1382, 0.6797, 0.8497], ["O", 0.937, 0.7272, 0.8709], ["O", 0.6858, 0.9173, 0.7228], ["O", 0.1133, 0.4527, 0.8612], ["O", 0.3351, 0.6891, 0.9638], ["Al", 0.3682, 0.2419, 0.6992], ["O", 0.3457, 0.1795, 0.8913], ["Al", 0.2897, 0.0411, 0.8515], ["O", 0.8774, 0.1497, 0.6441], ["O", 0.5275, 0.3593, 0.8202], ["O", 0.4639, 0.0969, 0.8413], ["Al", 0.642, 0.6871, 0.875], ["O", 0.639, 0.7979, 0.9623], ["B", 0.3353, 0.4286, 0.8039], ["O", 0.2296, 0.3421, 0.8219], ["Al", 0.0234, 0.1587, 0.6611], ["O", 0.1169, 0.2867, 0.961], ["Al", 0.1952, 0.6887, 0.9409], ["O", 0.6246, 0.7574, 0.6464], ["O", 0.8371, 0.7149, 0.9611], ["Al", 0.1399, 0.2485, 0.7699], ["O", 0.2504, 0.9308, 0.7595], ["O", 0.5014, 0.6632, 0.9222], ["Al", 0.4228, 0.4965, 0.7456], ["Al", 0.8438, 0.9221, 0.7143], ["O", 0.9943, 0.8567, 0.9127], ["O", 0.7067, 0.8679, 0.8742], ["Al", 0.6051, 0.0548, 0.8436], ["O", 0.3217, 0.3818, 0.775], ["Al", 0.6212, 0.0251, 0.7121], ["O", 0.4656, 0.9789, 0.7315], ["B", 0.1334, 0.4476, 0.8914], ["O", 0.8303, 0.3664, 0.7714], ["O", 0.907, 0.9143, 0.8324], ["B", 0.6572, 0.96, 0.8852], ["B", 0.439, 0.9609, 0.6667], ["Al", 0.1031, 0.7455, 0.8804], ["O", 0.9005, 0.4443, 0.7038], ["B", 0.103, 0.5518, 0.843], ["Al", 0.0654, 0.3316, 0.8229], ["O", 0.7463, 0.1967, 0.7066], ["O", 0.5518, 0.9825, 0.9643], ["O", 0.6452, 0.5217, 0.6823], ["O", 0.6294, 0.8299, 0.7763], ["B", 0.214, 0.1599, 0.8872], ["Al", 0.4965, 0.8099, 0.9425], ["O", 0.6695, 0.3505, 0.7228], ["O", 0.9704, 0.0787, 0.6984], ["Al", 0.6577, 0.1009, 0.9376]]}, "definitions": "The barrier for holes is the channel's valence edge less the insulator's, and that for electrons is the insulator's conduction edge less the channel's. By our own rule, the glass's valence edge passes over one filled level for every 20 anions, which in oxides usually puts it 0.2 to 0.7 eV under the highest, and with nitrogen can put it further. Its conduction edge passes over up to as many empty levels that are spread over fewer than ten atoms.", "run_times": ["r²SCAN and HSE06 on the channel's crystal (4 atoms): 11 s on 16 vCPUs (Intel Xeon).", "melt, quench and vibrations of the glass with PET-MAD, 6 runs (125 atoms): 1,975 to 2,068 s each on 4 vCPUs (AMD EPYC).", "r²SCAN relaxation of the glass in the DFT code, 6 runs (125 atoms): 173 to 475 s each on 16 vCPUs (AMD EPYC, Intel Xeon).", "levels of the glass in the DFT code, once with HSE06 and twice with dielectric-dependent PBE0, 6 runs (125 atoms): 209 to 806 s each on 16 vCPUs (AMD EPYC).", "melt and quench of the insulator on the channel with PET-MAD, 10 runs (312 atoms): 1,537 to 1,995 s each on 16 vCPUs (AMD EPYC).", "r²SCAN relaxation of the stack in the DFT code, 10 runs (402 atoms): 448 to 1,365 s each on 16 vCPUs (AMD EPYC, Intel Xeon)."]}